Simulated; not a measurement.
{"formula": "Sc6Ga2CN", "space_group": "Fm-3m", "property": "plasma frequency and Fermi velocity", "method": {"name": "r²SCAN", "program": "The DFT code and BoltzTraP2 26.3.1", "known_error": "In our tests on 28 metals, its plasma frequencies missed the measured ones by 13% in the median and were mostly too high, most of all in the magnets Fe and FeSn, at 1.7 and 2.6 times the measured."}, "notes": ["BoltzTraP2 interpolated the bands from 56 irreducible k-points. The sums over the Fermi surface are at 300 K, without spin–orbit coupling. The plasma frequency is Drude's, unscreened. All electrons are taken to have one mean free path λ, which isn't calculated. Correlations that make electrons heavier are left out."], "values": {"plasma_frequency_eV": 2.36, "rms_fermi_velocity_1e5_m_per_s": 3.2, "resistivity_times_mean_free_path_1e-16_ohm_m2": 29.1}, "structure": {"cell": {"a": 8.832}, "sites": [["Sc", "24e", 0.2507, 0, 0], ["Ga", "8c", 0.25, 0.25, 0.25], ["C", "4a", 0, 0, 0], ["N", "4b", 0.5, 0.5, 0.5]], "relaxed_in": "r²SCAN", "starting_structure": "a calculated one from the Alexandria database"}, "ground_state": {"method": "r²SCAN", "program": "dft", "energy_above_hull_meV_per_atom": 0, "magnetic_order": "none"}, "notes_on_the_results": {"notes": ["On their own k-mesh, these sums have 0.36 states per eV and atom at the Fermi level."]}, "run_times": {"this_property": ["r²SCAN single point with band energies, 2 runs (10 atoms, 7×7×7 k-mesh): 10 s (bands at 22 k-points) and 13 s (bands at 56 k-points) on 4 vCPUs (AMD EPYC).", "r²SCAN single point with band energies (10 atoms, 7×7×7 k-mesh, bands at 320 k-points): 16 s on 16 vCPUs (AMD EPYC).", "BoltzTraP2, band interpolation and Boltzmann transport, 2 runs (10 atoms, 3 bands): 2 s (56 irreducible k-points) and 3 s (22 irreducible k-points) on 4 vCPUs (Intel Xeon).", "Together these used 6.1 vCPU-minutes."]}}